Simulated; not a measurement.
{"material": "ErS on 4H-SiC(000-1)", "family": "contacts to silicon carbide", "design": {"semiconductor": "4H-SiC", "face": "(000-1)", "contact": "ErS"}, "name": "ErS on 4H-SiC(000-1)", "semiconductor": "4H-SiC", "semiconductor_face": "(000-1)", "contact": "ErS", "contact_structure": "relaxed from COD 1527342", "contact_space_group": "Fm-3m", "spin": "none, so any magnetic order is left out", "terminating_element": null, "segregated_element": null, "method": "Periodic cells of alternating semiconductor and contact, each with two interfaces and its own orientation of the contact, which takes the strain. The learned potential PET-MAD chose each cell's endings and arrangement. Our DFT code then relaxed all but the semiconductor's middle in r²SCAN (PAW, 480 eV). A barrier joins r²SCAN's Fermi level to the bulk's HSE06 band edges through the electrostatic potential in that middle, with spin–orbit coupling in the valence edge. It is the named face's, and the interface energy is the mean of that face's and the opposite one's. The interface energy is against the bulk semiconductor and the strained contact, whose strain energy is the learned potential's, at the chemical potentials given, which are in the middle of any range that is left free, and against the pure element for any added atoms. That with no reservoir has each cell at the potentials that favour it least, of those that the two crystals allow. A relaxation has settled once its forces are under 0.12 eV/Å and the next step promises under 0.03 eV, or once they are under 0.35 eV/Å and two steps have gained under 0.03 eV.", "check_against_measurements": {"summary": "This method failed its comparison with measurements on such contacts. Against 8 published barriers of cleanly laid or reacted contacts on bare 6H-SiC, it was 0.39 eV off (root mean square), and 0.18 eV too high on average. Seven more, on oxygen-covered 3C-SiC, were 0.71 eV too low. Over all 15, the difference between two contacts was 0.51 eV off, which is worse than the 0.41 eV of predicting none, and had the right sign in only 12 of 23 pairs that differ by 0.2 eV or more. Most compounds, and interface energies, are unchecked. The calculated gaps are 0.11 to 0.14 eV under the measured ones in Hara's thesis (Kyoto University). So these values are this method's, and aren't known to be a real contact's.", "properties": {}}, "known_limit": "Where our DFT code holds a lanthanide's 4f shell in the core, it uses pslibrary's PAW files with an added f projector. That projector was set by agreement with VASP, so a repeat in VASP isn't wholly independent.", "notes": ["with one cell, the barrier is that of the arrangement found, and another search could give a different one", "on this polar face the barrier is rough, as the potential's slope in the semiconductor's middle is followed in a straight line to the face", "the 4f electrons of Er are held in the core, as for a trivalent atom", "every interface is clean and at 0 K; the search lets the outer 3 to 4 Å of each crystal mix, which for a reactive metal can take up most or all of the contact, as that may be only 11 Å thick", "the search is short and can miss the lowest arrangement, and the barriers have no image lowering or band bending", "the k-mesh is shifted to leave out the zone's centre, so states at a band's very edge aren't sampled; a negative barrier means that the Fermi level lies in the band, and its size is rough", "VASP supplied the band edges' small steps from the k-mesh to the true extrema, and the spin–orbit shift", "the learned potential was given Y in place of Er", "the search could add or remove outer atoms, so the element that meets the contact needn't be the one that usually ends this face"], "caution": "Some of these results are doubtful; see the notes after them.", "electron_barrier_eV": 2.95, "hole_barrier_eV": 0.18, "hse06_band_gap_eV": 3.14, "interface_energy_J_per_m2": 1.42, "interface_energy_with_no_reservoir_J_per_m2": 1.42, "values_are": "means over the cells", "cells_without_a_result": 0, "barrier_standard_error_eV": 0.27, "barrier_standard_error_is": "from the 0.27 eV by which such a contact's cells usually scatter", "chemical_potentials_against_the_elements_eV": {"Si": -0.36, "C": -0.36, "Er": -2.24, "S": -2.24}, "cells": [{"contact_face": "(100)", "contact_strains_percent": [1.8, -2.1], "area_angstrom2": 73.7, "formula": "C81Er25S25Si81", "electron_barrier_eV": 2.95, "hole_barrier_eV": 0.18, "interface_energy_J_per_m2": 1.42, "rough_electron_barrier_at_the_opposite_face_eV": 1.39, "k_mesh": [6, 2, 1], "largest_force_eV_per_angstrom": 0.106, "relaxation_settled": true, "thickest_mixed_layer_angstrom": 0.0, "contact_atoms": 50, "contact_atoms_over_3.6_angstrom_from_the_semiconductors": 30, "structure_from_the_learned_potential": {"lattice_angstrom": [[4.614, 2.664, 0.0], [-9.227, 10.655, 0.0], [1.755, 0.466, 38.273]], "species": ["S", "S", "S", "S", "S", "Er", "Er", "Er", "Er", "Er", "S", "S", "S", "S", "S", "Er", "Er", "Er", "Er", "Er", "Si", "Si", "Si", "Si", "Si", "Si", "Si", "Si", "Si", "C", "C", "C", "C", "C", "C", "C", "C", "C", "Si", "Si", "Si", "Si", "Si", "Si", "Si", "Si", "Si", "C", "C", "C", "C", "C", "C", "C", "C", "C", "Si", "Si", "Si", "Si", "Si", "Si", "Si", "Si", "Si", "C", "C", "C", "C", "C", "C", "C", "C", "C", "Si", "Si", "Si", "Si", "Si", "Si", "Si", "Si", "Si", "C", "C", "C", "C", "C", "C", "C", "C", "C", "Si", "Si", "Si", "Si", "Si", "Si", "Si", "Si", "Si", "C", "C", "C", "C", "C", "C", "C", "C", "C", "Si", "Si", "Si", "Si", "Si", "Si", "Si", "Si", "Si", "C", "C", "C", "C", "C", "C", "C", "C", "C", "Si", "Si", "Si", "Si", "Si", "Si", "Si", "Si", "Si", "C", "C", "C", "C", "C", "C", "C", "C", "C", "Si", "Si", "Si", "Si", "Si", "Si", "Si", "Si", "Si", "C", "C", "C", "C", "C", "C", "C", "C", "C", "Si", "Si", "Si", "Si", "Si", "Si", "Si", "Si", "Si", "C", "C", "C", "C", "C", "C", "C", "C", "C", "Er", "Er", "Er", "Er", "Er", "S", "S", "S", "S", "S", "Er", "Er", "Er", "Er", "Er", "S", "S", "S", "S", "S", "Er", "Er", "Er", "Er", "Er", "S", "S", "S", "S", "S"], "cartesian_positions_angstrom": [[-4.97, 11.563, -16.526], [1.49, 5.705, -16.524], [-2.201, 6.77, -16.516], [-5.894, 7.834, -16.522], [0.561, 1.973, -16.516], [-7.277, 10.231, -16.619], [-0.817, 4.372, -16.605], [-4.508, 5.436, -16.588], [-3.588, 9.167, -16.59], [2.869, 3.302, -16.591], [-7.26, 10.259, -13.887], [-0.782, 4.368, -13.864], [2.826, 3.288, -13.857], [-3.592, 9.145, -13.853], [-4.52, 5.468, -13.851], [0.494, 1.927, -13.092], [-5.945, 7.869, -13.026], [-2.168, 6.726, -12.983], [-4.9, 11.578, -12.92], [1.508, 5.787, -12.915], [0.003, 0.033, -10.436], [-3.068, 10.669, -10.429], [-1.502, 2.641, -10.422], [-3.062, 5.32, -10.418], [-1.557, 8.04, -10.399], [1.526, 2.678, -10.396], [-0.01, 5.355, -10.392], [-4.592, 7.958, -10.393], [-6.138, 10.65, -10.384], [-3.056, 3.543, -9.783], [-4.604, 11.563, -9.785], [-1.546, 6.241, -9.766], [-7.684, 11.544, -9.759], [-6.14, 8.87, -9.762], [3.076, 3.546, -9.762], [-3.093, 8.904, -9.755], [-0.008, 3.574, -9.751], [-4.602, 6.192, -9.751], [-4.612, 11.552, -7.883], [-3.07, 3.549, -7.881], [3.078, 3.553, -7.877], [-1.544, 6.227, -7.873], [-3.081, 8.891, -7.871], [-7.688, 11.545, -7.873], [-0.002, 3.561, -7.869], [-4.609, 6.209, -7.869], [-6.149, 8.876, -7.871], [-7.688, 9.768, -7.254], [-1.542, 4.448, -7.253], [0.003, 7.098, -7.254], [-4.618, 9.778, -7.255], [-6.15, 12.433, -7.255], [1.54, 4.442, -7.254], [-0.0, 1.781, -7.253], [-3.079, 7.112, -7.251], [-1.535, 9.766, -7.251], [0.002, 1.778, -5.356], [-7.689, 9.767, -5.356], [-6.15, 12.432, -5.357], [-6.15, 7.104, -5.354], [-4.614, 9.771, -5.356], [0.002, 7.102, -5.356], [-3.076, 7.107, -5.354], [1.54, 4.441, -5.356], [-1.539, 4.443, -5.355], [1.54, 0.888, -4.724], [-6.151, 8.881, -4.722], [-4.614, 11.545, -4.721], [-4.612, 6.215, -4.723], [-3.076, 8.883, -4.722], [-3.075, 3.552, -4.721], [-1.538, 6.218, -4.722], [3.078, 3.553, -4.723], [0.0, 3.555, -4.724], [1.538, 0.888, -2.832], [-6.152, 8.879, -2.832], [-4.614, 11.543, -2.832], [-4.614, 6.215, -2.832], [-3.076, 8.879, -2.832], [-3.076, 3.552, -2.832], [-1.538, 6.215, -2.832], [3.076, 3.552, -2.832], [0.0, 3.552, -2.832], [-6.152, 10.655, -2.209], [-4.614, 7.991, -2.209], [-3.076, 10.655, -2.209], [-3.076, 5.327, -2.209], [-1.538, 7.991, -2.209], [-1.538, 2.664, -2.209], [0.0, 5.327, -2.209], [0.0, 0.0, -2.209], [1.538, 2.664, -2.209], [-6.152, 10.655, -0.315], [-4.614, 7.991, -0.315], [-3.076, 10.655, -0.315], [-3.076, 5.327, -0.315], [-1.538, 7.991, -0.315], [-1.538, 2.664, -0.315], [0.0, 5.327, -0.315], [0.0, 0.0, -0.315], [1.538, 2.664, -0.315], [1.538, 0.888, 0.315], [-6.152, 8.879, 0.315], [-4.614, 11.543, 0.315], [-4.614, 6.215, 0.315], [-3.076, 8.879, 0.315], [-3.076, 3.552, 0.315], [-1.538, 6.215, 0.315], [3.076, 3.552, 0.315], [0.0, 3.552, 0.315], [1.538, 0.888, 2.203], [-6.152, 8.879, 2.203], [-4.614, 11.543, 2.203], [-4.614, 6.215, 2.203], [-3.076, 8.879, 2.203], [-3.076, 3.552, 2.203], [-1.538, 6.215, 2.203], [3.076, 3.552, 2.203], [0.0, 3.552, 2.203], [0.0, 1.776, 2.826], [-7.69, 9.767, 2.826], [-6.152, 12.431, 2.826], [-6.152, 7.103, 2.826], [-4.614, 9.767, 2.826], [0.0, 7.103, 2.826], [-3.076, 7.103, 2.826], [1.538, 4.44, 2.826], [-1.538, 4.44, 2.826], [0.001, 1.775, 4.729], [-7.692, 9.766, 4.727], [-6.151, 12.428, 4.729], [-6.151, 7.103, 4.727], [-4.614, 9.77, 4.73], [-0.003, 7.1, 4.727], [-3.073, 7.101, 4.729], [1.538, 4.441, 4.729], [-1.539, 4.44, 4.729], [1.538, 0.884, 5.353], [-6.154, 8.881, 5.347], [-4.615, 11.544, 5.363], [-4.612, 6.211, 5.347], [-3.076, 8.879, 5.35], [-3.079, 3.555, 5.354], [-1.538, 6.211, 5.362], [3.076, 3.549, 5.351], [-0.001, 3.552, 5.351], [-4.61, 6.203, 7.244], [-6.16, 8.886, 7.244], [-0.004, 3.551, 7.25], [3.076, 3.546, 7.25], [-3.075, 8.878, 7.248], [-7.684, 11.527, 7.256], [-3.085, 3.561, 7.258], [-1.532, 6.207, 7.274], [-4.616, 11.547, 7.276], [-4.628, 7.981, 7.82], [1.532, 2.648, 7.836], [-1.552, 2.664, 7.838], [-1.536, 7.99, 7.854], [-3.071, 10.654, 7.856], [0.001, 0.012, 7.875], [0.013, 5.317, 7.876], [-3.077, 5.333, 7.883], [-6.147, 10.648, 7.885], [-4.663, 7.96, 9.707], [1.488, 2.642, 9.732], [-1.577, 2.627, 9.737], [-1.57, 8.005, 9.77], [-3.074, 10.615, 9.775], [-0.002, 0.038, 9.816], [0.036, 5.307, 9.82], [-3.042, 5.365, 9.837], [-6.101, 10.666, 9.839], [-3.139, 8.838, 10.34], [3.012, 3.542, 10.376], [-0.034, 3.499, 10.382], [-4.568, 11.585, 10.388], [-1.476, 6.225, 10.393], [-4.628, 6.226, 10.444], [-6.145, 8.863, 10.449], [-3.06, 3.596, 10.456], [-7.646, 11.533, 10.46], [-7.764, 9.467, 12.265], [-0.329, 7.23, 12.273], [-1.394, 3.57, 12.388], [2.35, 2.388, 12.398], [-4.203, 8.268, 12.43], [-1.875, 9.602, 13.388], [-0.009, 1.137, 13.397], [0.959, 4.807, 13.398], [-2.717, 5.934, 13.416], [-5.474, 10.716, 13.413], [-1.839, 9.629, 16.098], [0.012, 1.108, 16.119], [0.935, 4.839, 16.12], [-2.752, 5.904, 16.137], [-5.521, 10.7, 16.131], [-4.146, 8.296, 16.125], [2.319, 2.44, 16.128], [-1.372, 3.507, 16.127], [-0.445, 7.237, 16.138], [-7.828, 9.368, 16.13], [-4.141, 8.3, 18.939], [-0.446, 7.233, 18.946], [2.32, 2.438, 18.941], [-7.83, 9.367, 18.938], [-1.37, 3.507, 18.939], [-2.755, 5.905, 18.92], [0.937, 4.837, 18.906], [-5.522, 10.698, 18.904], [-1.833, 9.63, 18.905], [0.011, 1.109, 18.909]]}, "structure_relaxed_in_r2scan": {"lattice_angstrom": [[4.614, 2.664, 0.0], [-9.227, 10.655, 0.0], [1.758, 0.498, 37.942]], "species": ["S", "S", "S", "S", "S", "Er", "Er", "Er", "Er", "Er", "S", "S", "S", "S", "S", "Er", "Er", "Er", "Er", "Er", "Si", "Si", "Si", "Si", "Si", "Si", "Si", "Si", "Si", "C", "C", "C", "C", "C", "C", "C", "C", "C", "Si", "Si", "Si", "Si", "Si", "Si", "Si", "Si", "Si", "C", "C", "C", "C", "C", "C", "C", "C", "C", "Si", "Si", "Si", "Si", "Si", "Si", "Si", "Si", "Si", "C", "C", "C", "C", "C", "C", "C", "C", "C", "Si", "Si", "Si", "Si", "Si", "Si", "Si", "Si", "Si", "C", "C", "C", "C", "C", "C", "C", "C", "C", "Si", "Si", "Si", "Si", "Si", "Si", "Si", "Si", "Si", "C", "C", "C", "C", "C", "C", "C", "C", "C", "Si", "Si", "Si", "Si", "Si", "Si", "Si", "Si", "Si", "C", "C", "C", "C", "C", "C", "C", "C", "C", "Si", "Si", "Si", "Si", "Si", "Si", "Si", "Si", "Si", "C", "C", "C", "C", "C", "C", "C", "C", "C", "Si", "Si", "Si", "Si", "Si", "Si", "Si", "Si", "Si", "C", "C", "C", "C", "C", "C", "C", "C", "C", "Si", "Si", "Si", "Si", "Si", "Si", "Si", "Si", "Si", "C", "C", "C", "C", "C", "C", "C", "C", "C", "Er", "Er", "Er", "Er", "Er", "S", "S", "S", "S", "S", "Er", "Er", "Er", "Er", "Er", "S", "S", "S", "S", "S", "Er", "Er", "Er", "Er", "Er", "S", "S", "S", "S", "S"], "cartesian_positions_angstrom": [[-4.954, 11.541, -16.233], [1.498, 5.679, -16.237], [-2.206, 6.735, -16.223], [-5.904, 7.801, -16.205], [0.561, 1.94, -16.202], [-7.259, 10.21, -16.335], [-0.807, 4.345, -16.349], [-4.516, 5.405, -16.36], [-3.597, 9.131, -16.35], [2.864, 3.272, -16.345], [-7.181, 10.243, -13.598], [-0.771, 4.376, -13.648], [2.844, 3.249, -13.701], [-3.627, 9.113, -13.691], [-4.511, 5.389, -13.681], [0.49, 1.925, -13.054], [-5.933, 7.73, -12.982], [-2.196, 6.7, -12.849], [-4.829, 11.572, -12.705], [1.522, 5.768, -12.745], [0.003, 0.074, -10.437], [-3.041, 10.637, -10.438], [-1.468, 2.624, -10.428], [-3.079, 5.329, -10.403], [-1.556, 8.084, -10.43], [1.52, 2.688, -10.46], [-0.02, 5.34, -10.337], [-4.566, 7.934, -10.448], [-6.16, 10.646, -10.252], [-3.046, 3.539, -9.816], [-4.597, 11.567, -9.841], [-1.547, 6.255, -9.796], [-7.68, 11.554, -9.746], [-6.128, 8.867, -9.776], [3.071, 3.543, -9.747], [-3.096, 8.899, -9.732], [-0.004, 3.575, -9.733], [-4.602, 6.19, -9.724], [-4.615, 11.548, -7.881], [-3.071, 3.544, -7.883], [3.073, 3.55, -7.878], [-1.548, 6.232, -7.877], [-3.084, 8.887, -7.87], [-7.691, 11.548, -7.859], [-0.004, 3.56, -7.863], [-4.611, 6.206, -7.864], [-6.144, 8.87, -7.867], [-7.69, 9.763, -7.266], [-1.547, 4.45, -7.265], [0.004, 7.092, -7.259], [-4.62, 9.778, -7.256], [-6.147, 12.43, -7.256], [1.54, 4.441, -7.253], [-0.003, 1.778, -7.251], [-3.08, 7.11, -7.248], [-1.537, 9.764, -7.248], [-0.002, 1.777, -5.353], [-7.691, 9.764, -5.353], [-6.148, 12.431, -5.353], [-6.151, 7.103, -5.351], [-4.616, 9.772, -5.352], [0.001, 7.097, -5.354], [-3.076, 7.104, -5.352], [1.539, 4.442, -5.354], [-1.543, 4.444, -5.355], [1.539, 0.888, -4.732], [-6.152, 8.88, -4.729], [-4.613, 11.544, -4.727], [-4.614, 6.212, -4.73], [-3.078, 8.88, -4.728], [-3.075, 3.551, -4.727], [-1.538, 6.216, -4.727], [3.075, 3.551, -4.728], [-0.002, 3.554, -4.732], [1.538, 0.888, -2.832], [-6.152, 8.879, -2.832], [-4.614, 11.543, -2.832], [-4.614, 6.215, -2.832], [-3.076, 8.879, -2.832], [-3.076, 3.552, -2.832], [-1.538, 6.215, -2.832], [3.076, 3.552, -2.832], [0.0, 3.552, -2.832], [-6.152, 10.655, -2.209], [-4.614, 7.991, -2.209], [-3.076, 10.655, -2.209], [-3.076, 5.327, -2.209], [-1.538, 7.991, -2.209], [-1.538, 2.664, -2.209], [0.0, 5.327, -2.209], [0.0, 0.0, -2.209], [1.538, 2.664, -2.209], [-6.152, 10.655, -0.315], [-4.614, 7.991, -0.315], [-3.076, 10.655, -0.315], [-3.076, 5.327, -0.315], [-1.538, 7.991, -0.315], [-1.538, 2.664, -0.315], [0.0, 5.327, -0.315], [0.0, 0.0, -0.315], [1.538, 2.664, -0.315], [1.538, 0.888, 0.315], [-6.152, 8.879, 0.315], [-4.614, 11.543, 0.315], [-4.614, 6.215, 0.315], [-3.076, 8.879, 0.315], [-3.076, 3.552, 0.315], [-1.538, 6.215, 0.315], [3.076, 3.552, 0.315], [0.0, 3.552, 0.315], [1.538, 0.888, 2.203], [-6.152, 8.879, 2.203], [-4.614, 11.543, 2.203], [-4.614, 6.215, 2.203], [-3.076, 8.879, 2.203], [-3.076, 3.552, 2.203], [-1.538, 6.215, 2.203], [3.076, 3.552, 2.203], [0.0, 3.552, 2.203], [0.0, 1.776, 2.826], [-7.69, 9.767, 2.826], [-6.152, 12.431, 2.826], [-6.152, 7.103, 2.826], [-4.614, 9.767, 2.826], [0.0, 7.103, 2.826], [-3.076, 7.103, 2.826], [1.538, 4.44, 2.826], [-1.538, 4.44, 2.826], [0.001, 1.775, 4.728], [-7.692, 9.767, 4.725], [-6.151, 12.429, 4.728], [-6.15, 7.104, 4.726], [-4.614, 9.77, 4.729], [-0.001, 7.101, 4.725], [-3.073, 7.101, 4.729], [1.538, 4.441, 4.728], [-1.54, 4.441, 4.728], [1.539, 0.884, 5.35], [-6.154, 8.882, 5.344], [-4.614, 11.546, 5.36], [-4.612, 6.211, 5.344], [-3.075, 8.88, 5.348], [-3.078, 3.555, 5.35], [-1.536, 6.213, 5.359], [3.076, 3.55, 5.349], [-0.002, 3.552, 5.349], [-4.611, 6.204, 7.237], [-6.16, 8.887, 7.237], [-0.002, 3.553, 7.244], [3.076, 3.55, 7.244], [-3.074, 8.88, 7.243], [-7.684, 11.531, 7.247], [-3.083, 3.562, 7.249], [-1.532, 6.212, 7.266], [-4.613, 11.549, 7.267], [-4.629, 7.983, 7.817], [1.533, 2.649, 7.842], [-1.552, 2.668, 7.845], [-1.534, 7.993, 7.862], [-3.07, 10.657, 7.862], [0.003, 0.016, 7.874], [0.016, 5.322, 7.875], [-3.075, 5.334, 7.881], [-6.146, 10.652, 7.881], [-4.658, 7.966, 9.685], [1.486, 2.646, 9.725], [-1.577, 2.627, 9.73], [-1.579, 8.013, 9.771], [-3.075, 10.61, 9.772], [-0.014, 0.038, 9.798], [0.028, 5.3, 9.8], [-3.043, 5.366, 9.81], [-6.102, 10.668, 9.811], [-3.14, 8.841, 10.348], [3.015, 3.549, 10.387], [-0.028, 3.501, 10.393], [-4.583, 11.584, 10.4], [-1.486, 6.217, 10.404], [-4.623, 6.24, 10.453], [-6.134, 8.864, 10.458], [-3.069, 3.595, 10.478], [-7.652, 11.531, 10.48], [-7.744, 9.549, 12.121], [-0.236, 7.191, 12.128], [-1.387, 3.574, 12.319], [2.355, 2.389, 12.328], [-4.225, 8.249, 12.351], [-1.891, 9.597, 13.407], [-0.016, 1.167, 13.422], [0.983, 4.785, 13.43], [-2.684, 5.935, 13.442], [-5.463, 10.742, 13.451], [-1.834, 9.627, 15.966], [0.018, 1.116, 16.008], [0.946, 4.839, 16.026], [-2.744, 5.905, 16.025], [-5.515, 10.706, 16.036], [-4.142, 8.299, 16.166], [2.328, 2.443, 16.174], [-1.362, 3.509, 16.164], [-0.438, 7.24, 16.179], [-7.821, 9.372, 16.184], [-4.136, 8.302, 18.946], [-0.438, 7.236, 18.942], [2.337, 2.441, 18.949], [-7.824, 9.369, 18.945], [-1.37, 3.514, 18.936], [-2.748, 5.907, 18.837], [0.942, 4.839, 18.842], [-5.516, 10.699, 18.854], [-1.828, 9.634, 18.83], [0.024, 1.115, 18.837]]}}], "notes_on_the_results": {"notes": ["at hole barriers under 0.48 eV the Fermi level is inside r²SCAN's own valence band, whose holes may hold the barrier up"]}, "run_times": ["structure search with the learned potential PET-MAD, 3 runs (122 to 212 atoms): 752 to 927 s each on 16 vCPUs (AMD EPYC).", "r²SCAN relaxation in our DFT code (212 atoms): 645 s on 16 vCPUs (AMD EPYC).", "r²SCAN single point in our DFT code (212 atoms): 408 s on 16 vCPUs (AMD EPYC)."]}